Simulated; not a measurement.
{"formula": "C10H16B2N2O2", "space_group": "C2/c", "property": "orbital make-up of the electronic states", "method": {"name": "r²SCAN+rVV10, with Löwdin's projections of the states", "program": "our DFT code", "known_error": "In our tests on 61 crystals, our DFT code and VASP agreed within 0.05 eV on a centre and 1 point on a share nine times in ten, but another choice of orbitals often changes a share by 10 to 60% of itself, and typically moves a centre by 0.1 eV, or by 0.3 for an early metal's d and 0.7 for a metal's p."}, "notes": ["Our DFT code projects the states on free atoms' orbitals, made orthogonal by Löwdin's method, and our own script averages over energy, so counts and shares are approximate.", "A shell's centre is the mean energy of the middle 80% of its filled states, over all its element's atoms, and its marks are the means around their 10% and 90% points. Its count includes its share of the bonds, so a formally empty shell has one too.", "Energies are from the valence-band top, and states are counted down to −12 eV. A shell may have gaps between its marks, so its centre is a mean and needn't be a level. Weight in a distant band can pull a mark far out, and the centre too.", "The shares of the highest filled and the lowest empty state are means over any states that are degenerate with them. Those within 0.3 eV can differ, since a flatter band nearby can outweigh that state.", "The rest of the states lies in shells that aren't named, such as most elements' outer s, or in no orbital, as between the atoms.", "The remaining notes are on the crystal's structure and ground state.", "In a crystal of molecules, the gap in r²SCAN+rVV10 was typically 35 to 45% narrower than by G₀W₀ in our tests."], "caution": "Some of these results are doubtful; see the notes after them.", "values": {"filled_shells": {"C 2p": {"electrons_per_atom": 2.9, "centre_eV": -5.39, "lower_mark_eV": -9.3, "upper_mark_eV": -2.0}, "H 1s": {"electrons_per_atom": 0.7, "centre_eV": -5.75, "lower_mark_eV": -10.4, "upper_mark_eV": -3.0}, "B 2p": {"electrons_per_atom": 1.7, "centre_eV": -4.32, "lower_mark_eV": -9.2, "upper_mark_eV": -1.3}, "O 2p": {"electrons_per_atom": 4.6, "centre_eV": -5.39, "lower_mark_eV": -10.0, "upper_mark_eV": -1.4}, "N 2p": {"electrons_per_atom": 3.6, "centre_eV": -4.71, "lower_mark_eV": -9.5, "upper_mark_eV": -0.5}}, "shares_within_0.3_eV_of_the_valence_band_top_percent": {"C 2p": 41, "N 2p": 26, "O 2p": 24, "H 1s": 7, "B 2p": 1, "the rest": 1}, "shares_within_0.3_eV_of_the_conduction_band_bottom_percent": {"C 2p": 60, "B 2p": 20, "N 2p": 7, "H 1s": 3, "O 2p": 2, "the rest": 7}, "shares_of_the_highest_filled_state_percent": {"C 2p": 38, "N 2p": 29, "O 2p": 23, "H 1s": 7, "B 2p": 1, "the rest": 1}, "shares_of_the_lowest_empty_state_percent": {"C 2p": 68, "B 2p": 16, "N 2p": 6, "H 1s": 3, "the rest": 7}}, "structure": {"cell": {"a": 11.562, "b": 11.056, "c": 8.661, "beta": 91.4}, "sites": [["C", "8f", 0.0346, 0.0467, 0.1856], ["C", "8f", 0.0361, 0.2657, 0.1856], ["C", "8f", 0.0695, 0.1557, 0.1221], ["C", "8f", 0.1349, 0.3064, 0.7163], ["C", "8f", 0.215, 0.4371, 0.5236], ["H", "8f", 0.0618, 0.0376, 0.6341], ["H", "8f", 0.0845, 0.3062, 0.8206], ["H", "8f", 0.1026, 0.2357, 0.6374], ["H", "8f", 0.1249, 0.158, 0.0228], ["H", "8f", 0.1996, 0.3685, 0.4339], ["H", "8f", 0.2088, 0.4739, 0.9706], ["H", "8f", 0.1971, 0.0762, 0.429], ["H", "8f", 0.2246, 0.2842, 0.7486], ["B", "8f", 0.0555, 0.483, 0.1876], ["O", "8f", 0.0785, 0.3685, 0.1229], ["N", "8f", 0.1307, 0.4244, 0.6439]], "relaxed_in": "r²SCAN+rVV10", "starting_structure": "a measured one from the Crystallography Open Database"}, "ground_state": {"method": "r²SCAN+rVV10", "program": "our DFT code", "energy_above_hull_meV_per_atom": 231, "magnetic_order": "none"}, "notes_on_the_results": {"notes": ["What a shell has below the lowest energy that is counted, as in the 2s bands of N, O and F, is left out, so its count can be short. That limit may run through a band here, so the marks and centres of H 1s may depend on it.", "The remaining notes are on the crystal's structure and ground state.", "Its volume ends 6% smaller than in the measured structure from which it began. The calculation leaves out thermal and zero-point expansion."]}, "run_times": {"this_property": ["Our DFT code, r²SCAN+rVV10 single point with density of states (64 atoms, 48 k-points, 7×7×7 k-mesh for the density of states): 2.6 min on 16 vCPUs (Intel Xeon)."]}}